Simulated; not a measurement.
{"formula": "Sr2MnGaO5", "space_group": "Ima2", "property": "magnetic ordering temperature, exchange couplings and magnons", "method": {"name": "r²SCAN linear response, with a classical Monte Carlo", "program": "The DFT code and UppASD 6.0.2"}, "notes": ["These values belong to the calculated collinear order, which may well not be the real one, and another order would have others.", "The spins are turned slightly, with all the electrons free to relax, and the energy is mapped on E = −Σ J e·e over pairs of unit vectors, so a positive J favours parallel spins.", "The magnons are from linear spin-wave theory without anisotropy.", "The response leaves out the U with which the crystal was relaxed.", "The Curie–Weiss temperature is much rougher than an ordering temperature, and can have the wrong sign where couplings compete.", "A coupling's neighbours are the number of such pairs that an atom of its first site has, on average.", "With the same couplings, quantum spins S would have mean-field and Curie–Weiss temperatures (S + 1)/S times as large as these classical ones.", "The remaining notes are on the crystal's structure and ground state.", "In our tests on oxides, the gap in r²SCAN with a U missed measured ones by 0.5 eV on average, and was about as often too wide as too narrow.", "r²SCAN+U can choose the wrong magnetic order, or give one to a crystal that really has none."], "caution": "The crystal's structure or ground state is in some doubt; see the notes after the results.", "structure": {"cell": {"a": 16.33, "b": 5.498, "c": 5.355}, "sites": [["Sr", "8c", 0.1122, 0.0134, 0], ["Mn", "4a", 0, 0, 0.5027], ["Ga", "4b", 0.25, 0.5695, 0.9601], ["O", "4b", 0.25, 0.6223, 0.6119], ["O", "8c", 0.0049, 0.7484, 0.7517], ["O", "8c", 0.1457, 0.0423, 0.5196]], "relaxed_in": "r²SCAN+U (U = 1.7 eV on Mn)", "starting_structure": "a measured one from the Crystallography Open Database"}, "values": {"neel_temperature_K": 147, "mean_field_temperature_K": 228, "curie_weiss_temperature_K": -224, "model_keeps_the_order": true, "magnon_bandwidth_meV": 33, "fastest_magnon_speed_km_per_s": 14, "slowest_magnon_speed_km_per_s": 9.0, "mean_spins_with_what_they_induce_μB": {"Mn": 3.9}, "chief_couplings": [{"pair": "Mn–Mn", "distance_Å": 3.84, "neighbours": 4, "spins": "opposed", "J_meV": -13.5}, {"pair": "Mn–Mn", "distance_Å": 5.35, "neighbours": 2, "spins": "parallel", "J_meV": -1.2}, {"pair": "Mn–Mn", "distance_Å": 5.5, "neighbours": 2, "spins": "parallel", "J_meV": -1.1}, {"pair": "Mn–Mn", "distance_Å": 7.67, "neighbours": 4, "spins": "parallel", "J_meV": 1.4}, {"pair": "Mn–Mn", "distance_Å": 8.17, "neighbours": 2, "spins": "opposed", "J_meV": -2.0}]}, "ground_state": {"method": "r²SCAN+U", "program": "dft", "energy_above_hull_meV_per_atom": 0, "magnetic_order": "antiferromagnetic"}, "notes_on_the_results": {"notes": ["In this calculation it is an insulator.", "All of one atom's couplings add up to: Mn +58.9 meV. In such a sum each counts as positive where it favours this order. The model fades them out between 7 and 14 Å, and each sum is of the faded ones, though the chief couplings are given whole. In the model, parallel spins lie 58 meV per spin above this order, with the structure held.", "In the model this order is stable against every small turn, so no spiral, canting or other order lies lower.", "The response is on a k-mesh of 72 points, with a smearing of 0.05 eV.", "For Cr, Mn, Fe and Ni, r²SCAN's couplings are usually too strong (judging by Alaei et al., arXiv:2504.15764). Classical spins order too low, which partly hides that in the temperature.", "The remaining notes are on the crystal's structure and ground state.", "Against the structure on which the magnetic orders were first compared, the lowest one's relaxation strains the crystal by up to 2.2% and shifts atoms by up to 0.06 Å."]}, "run_times": {"this_property": ["r²SCAN single point (18 atoms, 64 k-points, spin-polarised, light settings): 10 s on 16 vCPUs (AMD EPYC).", "r²SCAN single point with exchange couplings (18 atoms, 72 k-points, spin-polarised): 4.5 min on 16 vCPUs (Intel Xeon).", "UppASD, classical Heisenberg Monte Carlo temperature scan with the model's ground state and spin waves (2 spins and 90 couplings per cell, supercells of some thousands of spins): 90 s on 2 vCPUs (Intel Xeon).", "Together these used 78 vCPU-minutes."]}}